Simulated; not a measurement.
{"formula": "Ra2CaTe3", "space_group": "P-3m1", "property": "spin–orbit splittings at the band edges", "method": {"name": "r²SCAN with spin–orbit coupling", "program": "dft", "known_error": "In our tests on 11 semiconductors with no atom heavier than tellurium, r²SCAN's split-off energies were typically 5% under the measured ones (in Carrier and Wei, arXiv:cond-mat/0403409), while its gaps are usually too narrow, and its spin splittings have had only one test against measurement (Sakano et al., arXiv:1205.3005)."}, "notes": ["The bands, and so the gap, were made self-consistent with spin–orbit coupling, with no atom moved.", "The crystal has an inversion, which with time reversal keeps every level twofold, so no band's spins are split.", "The remaining notes are on the crystal's structure and ground state.", "Nearly all the compounds of Ra from which the hull is built are copies of like elements' compounds, so a missing competing phase is likelier than usual.", "The gap in r²SCAN+rVV10 is typically 20 to 30% too narrow, by our tests.", "With spin–orbit coupling a gap in r²SCAN+rVV10 is usually too narrow, so it needn't be nearer the real one than the gap without."], "values": {"r²SCAN_gap_without_the_coupling_eV": 1.99, "r²SCAN_gap_with_the_coupling_eV": 1.75, "valence_top_at": "Γ", "conduction_bottom_at": "M", "valence_spin_splitting_meV": 0, "valence_spin_splitting_coefficient_α_eV_Å": 0, "conduction_spin_splitting_meV": 0, "conduction_spin_splitting_coefficient_α_eV_Å": 0}, "structure": {"cell": {"a": 4.883, "c": 12.071}, "sites": [["Ra", "2d", "1/3", "2/3", 0.3198], ["Ca", "1a", 0, 0, 0], ["Te", "1b", 0, 0, 0.5], ["Te", "2d", "1/3", "2/3", 0.861]], "relaxed_in": "r²SCAN+rVV10", "starting_structure": "a guess, made by putting other elements into another crystal's structure, with its cell estimated from like compounds, by learned potentials and a fit to DFT's volumes"}, "ground_state": {"method": "r²SCAN+rVV10", "program": "dft", "energy_above_hull_meV_per_atom": 39, "magnetic_order": "none"}, "notes_on_the_results": {"notes": ["Without the coupling, the valence edge at Γ has three levels within 101 meV. With it, the second pair of levels there lies 81 meV lower than the first, and the third 823 meV lower. The closest fit to one threefold level has a split-off energy of 778 meV. That doesn't count as a value, since without the coupling another level lies 703 meV lower, and the coupling here may be strong enough to mingle the two.", "Without the coupling, the conduction edge isn't a threefold level that lies clear of the other bands, so it gets no split-off energy."]}, "run_times": {"this_property": ["r²SCAN single point, 2 runs (6 atoms): 14 s (50 k-points) and 25 s (192 k-points) on 4 vCPUs (Intel Xeon).", "r²SCAN single point with band energies, 2 runs (6 atoms, 50 k-points): 18 s (bands at 20 k-points) and 28 s (bands at 51 k-points) on 4 vCPUs (Intel Xeon).", "r²SCAN+SOC single point with band energies (6 atoms, 50 k-points, with a search for the band edges over many further k-points): 2.1 min on 16 vCPUs (Intel Xeon).", "Together these used 40 vCPU-minutes."]}}